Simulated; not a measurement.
{"formula": "RbInI2", "space_group": "R-3m", "property": "band gap", "method": {"name": "HSE06, without phonons or spin–orbit coupling, but for the values that name the coupling", "program": "dft", "known_error": "In our tests on 31 oxides and halides of Zn, Cd, Ga, In, Ge, Sn or Sb, HSE06's gap was nearly always narrower than the measured one, by 0.55 eV on average."}, "notes": ["The change that spin–orbit coupling makes to the gap is from HSE06 made self-consistent with it.", "Coordinates of k are in the reciprocal axes of the conventional cell."], "structure": {"cell": {"a": 5.028, "c": 24.685}, "sites": [["Rb", "3a", 0, 0, 0], ["In", "3b", 0, 0, 0.5], ["I", "6c", 0, 0, 0.2455]], "relaxed_in": "r²SCAN+rVV10", "starting_structure": "a calculated one from the Alexandria database"}, "values": {"band_gap_eV": 3.22, "gap_type": "direct", "valence_top_at": "zone-boundary point k = (0, 0, 1.5)", "conduction_bottom_at": "zone-boundary point k = (0, 0, 1.5)", "least_direct_gap_eV": 3.22, "band_gap_with_spin_orbit_eV": 3.11, "least_direct_gap_with_spin_orbit_eV": 3.11}, "ground_state": {"method": "r²SCAN+rVV10", "program": "dft", "energy_above_hull_meV_per_atom": 46, "band_gap_eV": 2.79, "band_gap_with_spin_orbit_eV": 2.69, "magnetic_order": "none"}, "run_times": {"this_property": ["HSE06 single point with band energies, 2 runs (4 atoms): 7 s (25 k-points, bands at 1 k-point) and 13 s (64 k-points, bands at 5 k-points) on 16 vCPUs (Intel Xeon).", "HSE06+SOC single point with band energies (4 atoms, 25 k-points, bands at 1 k-point): 27 s on 16 vCPUs (Intel Xeon).", "Together these used 13 vCPU-minutes."]}}